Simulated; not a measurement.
{"formula": "SiO2", "space_group": "P3_221", "property": "point defect", "of": {"defect": "Er on Si's site"}, "method": {"name": "r²SCAN supercell at one k-point, searched from several starting structures in PBEsol, corrected for its size, and set against HSE06's band edges, with the 4f electrons of Er held in the core, as many as Er³⁺ has", "program": "VASP 6.6.1, with our DFT code for the band edges and the permittivity, and pydefect 0.10.1 for the correction", "known_error": "This sort of defect wasn't checked systematically, but donors' levels deeper than 0.1 eV were 0.4 eV from measured ones on average, and anion vacancies' 0.6 eV; any level at which the 4f shell of Er gains or loses an electron is missing, and so is any charge that needs one; formation energies were 0.5 eV off for Schottky and Frenkel pairs, nearly all in halides, and a like calculation of neutral oxygen vacancies was 0.8 eV off."}, "notes": ["Charges from +3 to −1 were calculated, in a supercell of 72 atoms whose images lie 9.8 Å apart. There, at one mean-value k-point, away from Γ, VASP relaxed 29 defect structures with PBEsol, and then, with r²SCAN, the best at each charge that the defect held. A relaxation stops, often at its first step in the second functional, once it is predicted to gain under 4 meV more in the first or 8 meV in the second, and that gain is counted. One that runs out of steps may have up to 50 meV left. The size correction (after Kumagai and Oba) uses a static permittivity of 4.4 to 4.6 by axis.", "This Er has no valence electron left to give once the defect's charge is −1, so at +1 the further holes are on the host's atoms. Only the nearest neighbours are listed, so longer bonds may be left out.", "The remaining notes are on the crystal's structure and ground state.", "The gap in r²SCAN is typically 20 to 30% too narrow, by our tests."], "caution": "Some of these results are doubtful; see the notes after them.", "structure": {"cell": {"a": 4.923, "c": 5.418}, "sites": [["Si", "3a", 0.4693, 0, "2/3"], ["O", "6c", 0.1448, 0.7315, 0.5483]], "relaxed_in": "r²SCAN", "starting_structure": "a measured one from the Crystallography Open Database"}, "values": {"stable_charges": null, "transition_levels": null, "formation_energy_with_fermi_level_at_valence_band_top_eV": null, "formation_energy_with_fermi_level_in_mid_gap_eV": null}, "ground_state": {"method": "r²SCAN", "program": "our DFT code", "energy_above_hull_meV_per_atom": 0, "magnetic_order": "none"}, "notes_on_the_results": {"notes": ["The band edges are HSE06's, by our DFT code, 7.8 eV apart. Aligned by the mean electrostatic potential, HSE06's valence-band top lies 0.88 eV below r²SCAN's, and its conduction-band bottom 0.30 eV above r²SCAN's, whose gap is 6.60 eV with the supercell's settings. Unless it is said below, a deep level stays put while those edges move, so its depth changes by that edge's shift.", "The defect's levels aren't settled, since at a charge of +2 the whole cell rearranged. Started from the same rearrangement, the perfect supercell gains nothing that matters in PBEsol, so the rearrangement is the defect's own, and reaches too far for this cell.", "The study goes on without counting those runs of the defect, so none of the numbers below is settled. As the Fermi level rises through the gap, the defect's charge goes from +1 to 0, then −1. (+1/0) isn't settled: it comes out 0.46 eV above the valence-band top and 7.32 eV below the conduction-band bottom, but would move towards the trapped hole's level by as much as that one is too deep. The crossing (+1/−1) doesn't depend on that, and lies 1.50 eV above the valence-band top. (0/−1) lies 2.54 eV above the valence-band top and 5.24 eV below the conduction-band bottom: its hole traps itself on a single O (one with 1 Er and 1 Si neighbours). That comes from the closed shell's own orbital, counted from the band edge, which avoids the self-interaction that spreads such a carrier. This level moves with that edge, so HSE06's shift is no part of its depth. A missing state could only deepen the acceptor level.", "At a charge of −1, it has 4 O at 2.07 Å, where Si had 4 O at 1.61 Å, and lies 0.3 Å off the site. At a charge of +1, it has 3 O at 2.00 to 2.28 Å, where Si had 4 O at 1.61 Å (of which 1 O is now 2.61 Å away), and lies 1.6 Å off the site, and 2 O atoms have moved 0.9 to 1.1 Å off their sites, and two O have formed a bond of 1.50 Å. At a charge of 0 the defect has the trapped hole. 78% of its orbital is on one O, with 13% in all on two more O nearby. The first O's bond to Si, of 1.57 Å, lengthens by 0.08 Å, and its bond to Er, of 2.06 Å, lengthens by 0.14 Å. The O moves 0.21 Å relative to those neighbours.", "Formation energy, not settled: 2.69 eV with the Fermi level in mid-gap (3.58 eV at the valence-band top and −1.20 eV at the conduction-band bottom), under the conditions of growth that favour the defect most, with chemical potentials, counted from the elements at 0 K, of −8.79 eV for Er and −6.86 eV for Si, in equilibrium with O₂ gas at 1000 K and 1 bar and solid Er₂Si₂O₇ from the Materials Project. Where the energy is below zero, the defect would form until it had moved the Fermi level.", "At a charge of 0 the defect can capture an electron from the conduction-band bottom, which frees 5.24 eV. Its luminescence isn't settled, since its levels aren't, so these numbers are only for information. The atoms then move, by 2.2 amu^½ Å in mass-weighted distance, and give 1.28 eV to phonons, so the emission peaks at 3.95 eV. Of that relaxation, 0.38 eV is the correction for the cell's size, mostly for the ions' polarisation beyond it. The motion and its forces are only those within the cell. By the forces that set off that motion, the phonons' mean energy is 83 meV, and so the Huang–Rhys factor is 15. That makes the band 0.77 eV wide at half its height in the cold, and 0.80 eV at 300 K. The two states' parabolas cross 3.0 eV up, which is the classical barrier to capture without light. Any error in HSE06's gap passes into these energies.", "At a charge of +3, +2 and +1 at least one starting structure didn't settle, or rearranged the whole cell, and is left out. The 4f electrons of Er are held in the core, so any band edge, level or trapping that they would bring is left out.", "These further numbers aren't settled. Another state at a charge of +2 isn't counted, since the whole cell rearranged. If it is counted, then by r²SCAN's own states, at +3, +2, +1, 0 and −1, without the trapped one, (+2/+1) lies 0.84 eV above the valence-band top.", "No functional gave this defect settled charges or levels, so there are none to compare."]}, "run_times": {"this_property": ["Our DFT code, r²SCAN single point (9 atoms, 5×5×5 k-mesh): 3 s on 4 vCPUs (AMD EPYC).", "Our DFT code, HSE06 single point with band energies (9 atoms, 4×4×4 k-mesh, bands at 3 k-points): 11 s on 16 vCPUs (AMD EPYC).", "Our DFT code, r²SCAN single point with band energies (9 atoms, 180 k-points, bands at 4 k-points): 4 s on 4 vCPUs (AMD EPYC).", "Our DFT code, r²SCAN DFPT Γ-point phonons, permittivity and Born charges with their ground state (9 atoms, 5×5×5 k-mesh, further k-points of its own for the field's response): 11 s on 16 vCPUs (AMD EPYC).", "pydefect, finite-size charge corrections, 37 runs: 2 to 4 s each on 4 vCPUs (AMD EPYC), summing to 99 s.", "Its runs, timed or not, include those on the perfect crystal, and any on an element, but not those behind its hull of competing phases."]}}